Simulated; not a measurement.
{"formula": "Ag4TeS", "space_group": "C2/c", "property": "band gap", "method": {"name": "HSE06, without phonons or spin–orbit coupling, but for the values that name the coupling", "program": "dft", "known_error": "In our tests HSE06 closed several narrow gaps, of up to 0.3 eV, and an optical one of 0.75 eV. A zero can also be false where the real crystal has a lower symmetry."}, "notes": ["The calculation keeps the crystal's symmetry, so it could miss a gap that needs orbitals or charges to order, or atoms to pair.", "The change that spin–orbit coupling makes to the gap is from HSE06 made self-consistent with it.", "A gap that the coupling opens usually lies between inverted bands.", "The remaining notes are on the crystal's structure and ground state.", "r²SCAN puts Cu's and Ag's filled d levels too high, so such a compound's gap is typically 0.6 to 1.1 eV too narrow, and can close."], "values": {"band_gap_eV": 0.0, "band_gap_with_spin_orbit_eV": 0.06}, "structure": {"cell": {"a": 14.257, "b": 6.935, "c": 6.099, "beta": 115.69}, "sites": [["Ag", "8f", 0.0938, 0.0633, 0.9941], ["Ag", "8f", 0.1637, 0.4902, 0.6485], ["Te", "4e", 0, 0.2877, 0.25], ["S", "4c", 0.25, 0.25, 0]], "relaxed_in": "r²SCAN", "starting_structure": "a calculated one from the Alexandria database"}, "ground_state": {"method": "r²SCAN", "program": "dft", "energy_above_hull_meV_per_atom": 57, "band_gap_eV": 0.0, "band_gap_with_spin_orbit_eV": 0.0, "magnetic_order": "none"}, "notes_on_the_results": {"notes": ["The bands touch, cross or nearly do, so any gap is under 0.05 eV.", "The band edges aren't followed once the gap has closed, so how far the bands overlap or have crossed is unknown."]}, "run_times": {"this_property": ["HSE06 single point with band energies (12 atoms, 60 k-points, bands at 3 k-points): 34 s on 16 vCPUs (AMD EPYC).", "HSE06 single point (12 atoms, 60 k-points): 28 s on 16 vCPUs (AMD EPYC).", "HSE06+SOC single point with band energies, 8 runs (12 atoms, 60 k-points): from 6.7 min (bands at 6 k-points) to 8.1 min (bands at 15 k-points) on 16 vCPUs (AMD EPYC), summing to 59 min.", "Together these used 16 vCPU-hours."]}}